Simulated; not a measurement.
{"formula": "ScBO3", "space_group": "R-3c", "property": "point defect", "of": {"defect": "Cl on O's site"}, "method": {"name": "HSE06 supercell at one k-point, with the atoms held where r²SCAN left them after a search in PBEsol, and corrected for its size", "program": "VASP 6.6.1, with our DFT code for the band gap and the permittivities, and pydefect 0.10.1 for the correction", "known_error": "Twenty donors' levels were 0.13 eV from measured ones on average, but the eight deeper than 0.1 eV were 0.3 off and the worst 1.2."}, "notes": ["Charges from +1 to −1 were calculated, in a supercell of 80 atoms whose images lie 9.5 Å apart. There, at one mean-value k-point, away from Γ, VASP relaxed six defect structures with PBEsol, and then, with r²SCAN, the best at each charge that the defect held. A relaxation stops, often at its first step in the second functional, once it is predicted to gain under 4 meV more in the first or 8 meV in the second, and that gain is counted. One that runs out of steps may have up to 50 meV left. The size correction (after Kumagai and Oba) uses a static permittivity of 12.6 to 13.4 by axis.", "Only the nearest neighbours are listed, so longer bonds may be left out.", "The remaining notes are on the crystal's structure and ground state.", "The gap in r²SCAN is typically 20 to 30% too narrow, by our tests."], "caution": "Some of these results are doubtful; see the notes after them.", "values": {"host_band_gap_eV": 6.3, "stable_charges": [1, 0], "further_charges_may_be_stable": true, "transition_levels": [{"charges": "+1/0", "above_valence_band_eV": null, "below_conduction_band_eV": null}]}, "structure": {"cell": {"a": 4.763, "c": 15.302}, "sites": [["Sc", "6b", 0, 0, 0], ["B", "6a", 0, 0, 0.25], ["O", "18e", 0.2893, 0, 0.25]], "relaxed_in": "r²SCAN", "starting_structure": "a measured one from the Crystallography Open Database"}, "ground_state": {"method": "r²SCAN", "program": "our DFT code", "energy_above_hull_meV_per_atom": 0, "magnetic_order": "none"}, "notes_on_the_results": {"notes": ["VASP then ran HSE06 on two of the defect's structures and on the perfect cell, with the atoms held. Those are the states that were stable in r²SCAN or might become so, and the hybrid hasn't tested any other charge. The valence-band top is the perfect cell's highest level, moved by r²SCAN's step from its k-point to the true top, and the gap of 6.3 eV is HSE06's by our DFT code.", "As the Fermi level rises through the gap, the defect's charge goes from +1 to 0. (+1/0) isn't settled: at a charge of 0, the study in r²SCAN, with self-interaction taken out, traps its electron, and the hybrid binds it less than that study does, and by under 0.6 eV if at all, on a structure from that study. It isn't known whether the defect can turn negative.", "Counting from the valence-band top, the study from r²SCAN's energies, in the same gap, has (+1/0) at 5.42 eV. That study's energy at a charge of 0 isn't plain r²SCAN's, whose self-interaction tends to spread a carrier. The trapped electron's energy is taken from its orbital, as calculated in the same structure without that carrier.", "At a charge of +1, it has 1 B at 1.83 Å and 2 Sc at 2.45 Å, where O had 1 B at 1.38 Å and 2 Sc at 2.13 Å.", "With self-interaction taken out, the study in r²SCAN traps an electron 0.88 eV from the conduction-band bottom, at a charge of 0. Methods can differ by half an eV or more on such a carrier, even on one structure.", "At a charge of −1 the extra electrons spread widely from each of the search's usual starting structures that settled in PBEsol, whose conduction band lies too low. So two distorted starting structures were relaxed again at a k-point where that band lies 0.09 eV higher. None gave a settled structure with those electrons localised in the gap. A DX centre isn't ruled out.", "These further numbers aren't settled. A state at a charge of 0 isn't counted, since a carrier is bound less than in r²SCAN with its self-interaction taken out. If it is counted, then by HSE06's own states, at +1 and 0, (+1/0) lies 0.30 eV below the conduction-band bottom.", "No starting structure put a second electron into the first one's distortion, so a state with two may lie lower than any here, which would deepen its level or add one.", "HSE06 often makes so wide a gap too narrow, by a few tenths of an eV or, in the widest, by over 2 eV, so levels may lie further from one edge or both than is given, and one just inside the true gap may be missed."]}, "run_times": {"this_property": ["Our DFT code, r²SCAN single point (10 atoms, 108 k-points): 5 s on 4 vCPUs (AMD EPYC).", "Our DFT code, HSE06 single point with band energies (10 atoms, 4×4×4 k-mesh, bands at 1 k-point): 11 s on 16 vCPUs (AMD EPYC).", "Our DFT code, r²SCAN single point with band energies (10 atoms, 196 k-points, bands at 4 k-points): 7 s on 4 vCPUs (AMD EPYC).", "Our DFT code, r²SCAN DFPT Γ-point phonons, permittivity and Born charges with their ground state (10 atoms, 108 k-points, further k-points of its own for the field's response): 11 s on 16 vCPUs (AMD EPYC).", "pydefect, finite-size charge corrections, 9 runs: 2 to 7 s each on 4 vCPUs, summing to 32 s.", "Its runs, timed or not, include those on the perfect crystal, and the semilocal search for the defect's structures."]}}